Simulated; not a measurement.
{"formula": "DyPtSb", "space_group": "F-43m", "property": "point defect", "of": {"defect": "Sb vacancy"}, "method": {"name": "DD-RSH-CAM supercell at one k-point, with the atoms held where r²SCAN left them after a search in PBEsol, and corrected for its size", "program": "VASP 6.6.1, with our DFT code for the band gap and the permittivities, our DFT code for the step to the valence-band top, and pydefect 0.10.1 for the correction", "known_error": "This sort of defect wasn't checked systematically, but donors' levels deeper than 0.1 eV were 0.4 eV from measured ones on average, and anion vacancies' 0.2 eV. Any check of this hybrid's levels against measurement, here or in the notes, used r²SCAN's step from the supercell's highest filled level to the valence-band top. None was repeated with the hybrid's own step, which is used here. That step is calculated in our DFT code, and is taken to be the same in VASP."}, "notes": ["Each charge's spin was chosen at a k-point that splits degenerate levels, and in PBEsol unless another came close there, so a higher one may be the true one.", "The remaining notes are on the crystal's structure and ground state.", "Dy is calculated as trivalent, with its 4f electrons held in the core, so their moment and levels are left out. Its PAW file is pslibrary's, regenerated with an added f projector that was set by agreement with VASP.", "The ground state's band edges weren't searched for again with spin–orbit coupling, so its gap with that may be too wide. The ground state's two gaps alone don't show whether spin–orbit coupling has inverted the bands.", "With spin–orbit coupling a gap in r²SCAN is usually too narrow, unless the bands are inverted, so it needn't be nearer the real one than the gap without.", "The ground state's values with spin–orbit coupling are our DFT code's without it, plus the changes that VASP finds in r²SCAN, since our DFT code can't add it with our PAW files that hold 4f electrons in the core."], "caution": "Some of these results are doubtful; see the notes after them.", "values": {"host_band_gap_eV": 0.68, "stable_charges": null, "transition_levels": [{"charges": "+1/0", "above_valence_band_eV": 0.14, "below_conduction_band_eV": 0.54}, {"charges": "0/-1", "above_valence_band_eV": null, "below_conduction_band_eV": null}]}, "structure": {"cell": {"a": 6.568}, "sites": [["Dy", "4a", 0, 0, 0], ["Pt", "4c", 0.25, 0.25, 0.25], ["Sb", "4b", 0.5, 0.5, 0.5]], "relaxed_in": "r²SCAN", "starting_structure": "a calculated one from the Materials Project"}, "ground_state": {"method": "r²SCAN", "program": "our DFT code", "energy_above_hull_meV_per_atom": 0, "magnetic_order_without_4f_moments": "none"}, "notes_on_the_results": {"notes": ["Charges from +3 to −3 were calculated, in a supercell of 48 atoms whose images lie 11.4 Å apart. There, at one mean-value k-point, away from Γ, VASP relaxed 19 defect structures with PBEsol, and then, with r²SCAN, the best at each charge that the defect held. A relaxation stops, often at its first step in the second functional, once it is predicted to gain under 4 meV more in the first or 8 meV in the second, and that gain is counted. One that runs out of steps may have up to 50 meV left. The size correction (after Kumagai and Oba) uses a static permittivity of 19.4. Across a direct gap of only 0.44 eV that permittivity may be too large, and so the correction too small.", "VASP then ran DD-RSH-CAM on five of the defect's structures and on the perfect cell, with the atoms held. Those are the states that were stable in r²SCAN or might become so, and the hybrid hasn't tested any other charge. The valence-band top is the perfect cell's highest level, moved by DD-RSH-CAM's own step from its k-point to the true top, and the gap of 0.7 eV is DD-RSH-CAM's by our DFT code. These values leave out spin–orbit coupling, which narrows the ground state's gap by 0.24 eV. The 4f electrons of Dy are held in the core, so any band edge, level or trapping that they would bring is left out. The step from the perfect cell's highest filled level to the valence-band top is 0.62 eV, by two DD-RSH-CAM runs in our DFT code on r²SCAN's structures: the perfect supercell at its one k-point, and the crystal's own cell on a k-mesh. Having only one k-point shifts that level, usually downwards through the exact exchange, and counting the step from it cancels that error. DD-RSH-CAM's share of exact exchange falls from 100% at short range to 6% at long range, which is the inverse of the crystal's electronic permittivity, and is half way between at 0.4 Å. Where a band edge is made of d levels whose shell isn't full, DD-RSH-CAM's gap can be far too wide: by 1 to 3 eV in the monoxides from MnO to NiO (Liu et al., 2020, J. Phys.: Condens. Matter 32, 015502). In our tests it is 0.7 eV too wide in TiO₂, whose shell is empty, and in LiCoO₂, whose cobalt has no moment, it is 6.5 eV where HSE06 gives 4.2.", "A carrier is widely spread in the hybrid. In so small a cell its exchange with itself and the size correction then make its level too deep, so that isn't settled.", "A charge of −2 isn't counted, since its last carriers are probably the band's own, which only so small a cell holds near the defect.", "The level (+1/0) lies 0.14 eV above the valence-band top and 0.54 eV below the conduction-band bottom.", "Counting from the valence-band top, the study from r²SCAN's energies, in HSE06's gap of 0.8 eV, has (+1/0) at 0.15 eV. That puts (+1/0) 0.62 eV below HSE06's conduction-band bottom.", "At a charge of +1, its 4 nearest Pt (at first 2.84 Å away) move about 0.2 Å outwards, and its 6 nearest Dy (at first 3.28 Å away) move about 0.05 Å inwards. At a charge of 0, with one unpaired electron, its 4 nearest Pt (at first 2.84 Å away) move about 0.2 Å outwards, and its 6 nearest Dy (at first 3.28 Å away) move about 0.05 Å inwards. At a charge of −1, with two unpaired electrons and 60% of the atoms' spin on five Dy and two Pt, its 4 nearest Pt (at first 2.84 Å away) move about 0.15 Å outwards, and its 6 nearest Dy (at first 3.28 Å away) move about 0.1 Å inwards. At a charge of −2, with three unpaired electrons, its 4 nearest Pt (at first 2.84 Å away) move about 0.15 Å outwards, and its 6 nearest Dy (at first 3.28 Å away) move about 0.1 Å inwards.", "At a charge of 0, −1 and −2 a carrier has a wide orbital, which in so small a cell gains up to 0.10 eV too much by exchange with itself, so it may be bound that much less.", "Separate calculations, on this crystal or similar ones, suggest that, at a charge of −3, the vacancy may have a lower structure than this search found, in which an atom of another element has left its own site for the empty one. So the values that this is estimated to change most aren't given, and others may be off by some tenths of an eV. The other values and notes are for the structures that were found, which may persist behind a barrier that wasn't calculated.", "The remaining notes are on the crystal's structure and ground state.", "Without spin–orbit coupling, a narrow gap in r²SCAN of a compound of Sb, Te, Hg or Tl can be too wide as well as too narrow."]}, "run_times": {"this_property": ["Our DFT code, r²SCAN DFPT permittivity and Born charges with their ground state (3 atoms, 8×8×8 k-mesh, 10×10×10 non-uniform k-mesh for the field's response in a reduced basis): 86 s on 4 vCPUs (AMD EPYC).", "Our DFT code, RPA@r²SCAN dielectric matrix at one q-point with its ground state (3 atoms, 2×2×2 k-mesh, 636 empty bands, 150 eV screening cutoff): 8 s on 4 vCPUs (Intel Xeon).", "Our DFT code, DD-RSH-CAM single point (3 atoms, 6×6×6 k-mesh): 9 s on 16 vCPUs (AMD EPYC).", "Our DFT code, r²SCAN single point (3 atoms, 5×5×5 k-mesh): 4 s on 4 vCPUs (AMD EPYC).", "Our DFT code, HSE06 single point (3 atoms, 6×6×6 k-mesh): 10 s on 16 vCPUs (AMD EPYC).", "Our DFT code, r²SCAN single point with band energies (3 atoms, 7×7×7 k-mesh, bands at 4 k-points): 5 s on 4 vCPUs (AMD EPYC).", "Our DFT code, r²SCAN DFPT Γ-point phonons, permittivity and Born charges with their ground state (3 atoms, 8×8×8 k-mesh, 10×10×10 non-uniform k-mesh for the field's response in a reduced basis): 2.3 min on 4 vCPUs (AMD EPYC).", "pydefect, finite-size charge corrections, 29 runs: 2 s each on 4 vCPUs (AMD EPYC), summing to 58 s.", "Our DFT code, DD-RSH-CAM single point of the perfect supercell for the step to the valence-band top (48 atoms, 1 k-point): 23 s on 16 vCPUs (Intel Xeon).", "Our DFT code, DD-RSH-CAM single point with band edges for the step to the valence-band top (3 atoms, 392 k-points): 15 s on 16 vCPUs (Intel Xeon).", "Its runs, timed or not, include those on the perfect crystal, and the semilocal search for the defect's structures."]}}